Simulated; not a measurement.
{"formula": "La3Ag2Al", "space_group": "P-3m1", "property": "plasma frequency and Fermi velocity", "method": {"name": "r²SCAN", "program": "The DFT code and BoltzTraP2 26.3.1", "known_error": "In our tests on 28 metals, its plasma frequencies missed the measured ones by 13% in the median and were mostly too high, most of all in the magnets Fe and FeSn, at 1.7 and 2.6 times the measured."}, "notes": ["BoltzTraP2 interpolated the bands from 3923 irreducible k-points. The sums over the Fermi surface are at 300 K, without spin–orbit coupling. The plasma frequency is Drude's, unscreened. All electrons are taken to have one mean free path λ, which isn't calculated. Correlations that make electrons heavier are left out.", "These are the figures of the magnetic order that is given, and can change much with that order."], "caution": "The crystal's structure or ground state is in some doubt; see the notes after the results.", "structure": {"cell": {"a": 5.406, "c": 13.274}, "sites": [["La", "2c", 0, 0, 0.2512], ["La", "2d", "1/3", "2/3", 0.0807], ["La", "2d", "1/3", "2/3", 0.5813], ["Ag", "1a", 0, 0, 0], ["Ag", "1b", 0, 0, 0.5], ["Ag", "2d", "1/3", "2/3", 0.3268], ["Al", "2d", "1/3", "2/3", 0.8306]], "relaxed_in": "r²SCAN", "starting_structure": "a calculated one from the Alexandria database"}, "values": {"plasma_frequency_eV": 2.49, "rms_fermi_velocity_1e5_m_per_s": 2.76, "resistivity_times_mean_free_path_1e-16_ohm_m2": 25.2, "lowest_plasma_frequency_eV": 2.37, "highest_plasma_frequency_eV": 2.54, "resistivity_times_mean_free_path_along_best_axis_1e-16_ohm_m2": 24.4, "resistivity_times_mean_free_path_along_worst_axis_1e-16_ohm_m2": 26.9, "spin_polarisation_of_current_percent": -10}, "ground_state": {"method": "r²SCAN", "program": "dft", "energy_above_hull_meV_per_atom": 38, "magnetic_order": "ferromagnetic", "kind_of_order_is_decided_in_this_method": false}, "notes_on_the_results": {"notes": ["The plasma frequency is 2.54 eV in the ab plane and 2.37 along c, with a root mean square of 2.49.", "The resistivity times λ is 24.4 × 10⁻¹⁶ Ω m² in the ab plane and 26.9 along c, with a harmonic mean of 25.2.", "The mean plasma frequency is 1.67 eV for the majority spin and 1.84 eV for the minority spin, which add in squares. In these sums the two spins have 0.46 and 0.41 states per eV and atom, with root-mean-square velocities of 2.55 and 2.97 × 10⁵ m/s. With one relaxation time, the current's spin polarisation is 10%, in favour of the minority spin.", "The remaining notes are on the crystal's structure and ground state.", "Another structure of this formula, one from Alexandria in space group P4/mmm, lies 12 meV per atom below the crystal.", "The magnetic order is undecided, since the lowest states are too close to rank with confidence. DFT often gives a metal weak moments that the real one lacks, so this one's may not be real."]}, "run_times": {"this_property": ["r²SCAN single point with band energies, 19 runs (12 atoms, 243 k-points, spin-polarised): from 18 s (bands at 69 k-points) to 2.7 min (bands at 560 k-points) on 16 vCPUs, summing to 28 min.", "BoltzTraP2, band interpolation and Boltzmann transport, 5 runs (12 atoms): from 3 s (18 bands, 31 irreducible k-points) to 16 s (20 bands, 1,429 irreducible k-points) on 4 vCPUs (AMD EPYC), summing to 33 s.", "BoltzTraP2, band interpolation and Boltzmann transport (12 atoms, 20 bands, 3,923 irreducible k-points): 79 s on 32 vCPUs (AMD EPYC).", "Together these used 8.1 vCPU-hours."]}}